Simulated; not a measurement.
{"formula": "HfCo4Ni", "space_group": "F-43m", "property": "magnetic ground state among collinear orders", "method": {"name": "r²SCAN", "program": "dft", "known_error": "On metals of V to Ni other than oxides and halides in our tests, it told rightly whether a magnet has a net moment or is an antiferromagnet in 82 of 96, made strong magnets' net moments 14% too large on average, and gave moments to 13 of 22 that have no magnetic order. Its competing phases and elements may have used any of our builds. Put on one zero, their energies agreed within 0.13 meV per atom in nine of ten, but about one magnetic run in fifty ended in another state."}, "notes": ["The moments are spins alone, and a site's is that within a sphere whose radius is about 0.4 of its atom's shortest bond.", "The values with spin–orbit coupling rest on a further run, with no atom moved and the spins started along c. All the others leave it out.", "Moments that are too large can reverse the polarisation's sign, as they do in iron.", "r²SCAN puts the magnetic metals Cr, Fe and Co too low in energy beside many of their compounds, so one that has been made can seem unstable, most of all where that element is among its competing phases.", "In our tests r²SCAN made most magnetic metals' net moments too large, a few by over half. A weak moment can be several times too large, and even a large one may not be real."], "caution": "Some of these results are doubtful; see the notes after them.", "structure": {"cell": {"a": 6.674}, "sites": [["Hf", "4a", 0, 0, 0], ["Co", "16e", 0.6244, 0.6244, 0.6244], ["Ni", "4c", 0.25, 0.25, 0.25]], "relaxed_in": "r²SCAN", "starting_structure": "a calculated one from the Alexandria database"}, "values": {"magnetic_order": "ferromagnetic", "kind_of_order_is_decided_in_this_method": true, "net_moment_μB_per_formula_unit": 6.58, "magnetisation_T": 1.03, "site_moments_μB": {"Hf": -0.32, "Co": 1.76, "Ni": 0.61}, "spin_polarisation_at_fermi_level_percent": -64, "with_spin_orbit": {"sizes_of_spin_moments_μB": {"Hf": 0.33, "Co": 1.76, "Ni": 0.6}, "net_spin_moment_μB_per_formula_unit": 6.54}, "without_it_on_the_same_k_points": {"sizes_of_spin_moments_μB": {"Hf": 0.33, "Co": 1.76, "Ni": 0.6}, "net_spin_moment_μB_per_formula_unit": 6.55}, "list_of_orders": [{"order": "parallel spins", "energy_meV_per_magnetic_atom": 0}, {"order": "spins opposed in half of the Co–Co pairs at 2.35 Å and none at 2.37 Å", "energy_meV_per_magnetic_atom": 99}, {"order": "spins opposed in none of the Co–Co pairs at 2.35 Å and half at 2.37 Å", "energy_meV_per_magnetic_atom": 99}, {"order": "spins opposed in 2/3 of the Co–Co pairs at 2.35 Å and none at 2.37 Å (0.3 μB on Ni)", "energy_meV_per_magnetic_atom": 116}]}, "ground_state": {"method": "r²SCAN", "program": "dft", "energy_above_hull_meV_per_atom": 97}, "notes_on_the_results": {"notes": ["By their coarse meshes of k-points, the list's energies can be several meV off.", "The polarisation is averaged over about 0.1 eV, and is negative since it favours the minority spin.", "The opposed moments on Hf are too small to count in the order's name, and over 0.5 μB they would make it ferrimagnetic.", "This is the lowest state found from nine collinear starts. The list's distances and energies, per Co or Ni atom, are from rougher runs with fewer k-points, on the structure relaxed from parallel spins. With the two compared states relaxed and with the full k-points, the best other state lies 81 meV per Co or Ni atom higher. The list leaves out further states, from +137 up."]}}